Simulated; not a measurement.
{"property": "capture of carriers at a defect's level", "host": "hexagonal La₂O₃", "formula": "La2O3", "space_group": "P-3m1", "defect": "a vacancy of La", "symbol": "v_La", "level": "(0/-1)", "method": "Every value is calculated by DFT, and not measured, in our plane-wave PAW DFT code. Each is under its method's name: the screened hybrid HSE06; DD-r²SCAN, which is r²SCAN with a share of 1/ε∞ = 0.225 of unscreened exact exchange; the middle-range hybrid HISS; or plain r²SCAN, whose gap is too narrow. The cell has 120 sites, on r²SCAN's lattice, with one mean-value k-point and smooth cutoffs centred on 510 eV (HSE06 and HISS) and 540 eV (DD-r²SCAN and r²SCAN). Each charge's start came from a search of many sites, shapes and spins in r²SCAN and HSE06, on an earlier build. HSE06 relaxed those starts. To find two states that a downhill path joins, one charge's structure is then given the other charge and relaxed. Each method relaxed both states at those spins, and followed each along the line through the minima, with closed shells kept unpolarised. Lower electronic states were searched for at both minima's structures, and not at the other points. The points take a looser SCF tolerance than the default, which moved a test's energy by under 0.2 meV. Where the carrier leaves its orbital on the defect, the difference of the two curves is extended as a straight line. Levels have Kumagai and Oba's correction (Phys. Rev. B 89, 195205), and count from that method's own band edges. The ions beyond the cell are added, as a second vibration that a point charge displaces, to the relaxation energies, Huang–Rhys factors, light, barriers and cross-sections. Cross-sections follow Alkauskas, Yan and Van de Walle (Phys. Rev. B 90, 075202), on each method's anharmonic curves. All take HSE06's electron–phonon coupling with the bands within 26 meV of the edge, uncorrected for the cell's charge, and a point charge's Sommerfeld factor at HSE06's harmonic mean mass. That analysis is by our own code. There is no spin–orbit coupling, dispersion term, vibrational entropy or narrowing of the gap by vibrations.", "lab_check": {"result": "This kind missed most of the marks that were set before it was compared with measurements. Only its levels passed. The figures are HSE06's, mostly for Si, Ge and GaN, and no gate oxide or silicon nitride was checked.", "levels": "Passed in HSE06 and DD-r²SCAN, and missed in the other two. 55 of 57 were found, and missed by 0.13 eV on average (10% of the gap), and by up to 0.67. DD-r²SCAN's missed by 0.13, HISS's by 0.18 and r²SCAN's by 0.28. Differences within a host missed by 0.14 eV, which is 90% of their mean size, though those over 0.2 eV had the right sign in 93% of pairs. The only three in oxides (Ga₂O₃ and ZnO) were all about 0.4 eV too shallow (34 to 71% of their depth). HSE06's gaps of GaN and AlN are 8% too narrow, and the other hybrids' 5 to 16% too wide. Oxides' gaps may be further off.", "relaxation_energies": "Missed. 20 were too large by 0.17 eV on average (53% of the measured mean), as an offset and not a factor, and the other hybrids' were larger still. In GaN about 0.07 eV of that comes from how the measured ones are defined. Changes within a host were good to 28%, and those over 0.1 eV had the right sign in 96% of pairs. Ten phonon energies were 37% too low, largely as they leave out the ions beyond the cell.", "light": "Missed. All 16 energies were too low, by 0.45 eV on average (17%; DD-r²SCAN's missed by 12% and HISS's by 11%) and by up to 1.3 in ZnO, though changes over 0.2 eV within a host all had the right sign. Ten widths in GaN were within 11% on average, but their order was unreliable.", "cross_sections": "Missed badly. 30 of 44 got a value. The 16 that release under three times their relaxation energy were off by a median factor of 10, and by up to 10⁵. The other 14 were off by a median factor of about 6,000, and by up to 10¹⁰ or more, nearly all too low, as were all 7 at attractive centres.", "barriers": "Missed. The cross-sections' own had a value for only 11, which missed by 0.02 eV on average, or as much as their size. Of the 16 classical barriers on the curves, 8 were under 0.1 eV, and the rest were 0.12 to 2.3 eV. So a high barrier or a small cross-section here doesn't show that the real capture is slow."}, "known_error": "A random sample, of 69 levels of 25 defects, was repeated in HSE06 in a cell about twice as large, at one k-point. In gaps over 2 eV the levels moved by 0.3% of the gap on average, the relaxation energies by 1.5% of their mean and the barriers by 5% of theirs. In narrower gaps those were 1.3%, 7% and 27%, the last mostly in a few cases. Cross-sections typically moved under twofold, but at worst by over 10⁵ (in Ge). By the later, fuller set of those repeats, about one in nine distances between the minima, and one in seven Huang–Rhys factors, moved by 10% or more. Searching 26 crossings in all coordinates changed their barriers by about 20% of their mean, and lowered 5 by over 0.1 eV. In a small cell, VASP's HSE06 repeated 172 sums of the two relaxation energies to 0.3% of their mean in the wider gaps, and to 0.5% in the narrower. In one more it ended in another electronic state, and was 55% higher. A barrier that rests on an extended curve is rough. Searching 61 defects again, with three times the random moves, found a lower state at 7 of their 183 stable charges (4%).", "definitions": "Q is the mass-weighted distance along the straight line from the higher charge's minimum (x = 0) to the lower's (x = 1). A charge's relaxation energy is its energy at the other's structure above its own minimum. Its phonon energy is from the cell's curvature along Q about that minimum, and its Huang–Rhys factor counts the phonons in its relaxation. A barrier on the curves is the least classical energy at which the two states meet, with the carrier at its band's edge. Tunnelling or a crossing off the line can make a real activation energy far lower, and a repulsive centre's field adds to it. Marcus's is (released − λ)²/4λ, for the mean relaxation energy λ, where the two are within twofold. A capture is inverted if it releases more than the final charge's relaxation energy. Light's energies are vertical ones, between the level and that band's edge. They're given where they lie in the gap and both charges keep the carrier on the defect, and don't show that it glows. A width is at half height, for a Gaussian. It takes one vibration along the line for all those in the cell, and so is narrower than they would give wherever soft and stiff ones both take part. A cross-section is for direct capture by many phonons alone, into one final structure, and is the coefficient over √(3kT/m), with the density-of-states mass. It leaves out capture through excited or hydrogen-like states, other vibrations, Auger capture and light, so a real one can be far larger. The carrier is taken to be in its band, though many oxides trap holes by themselves. A host's atom between the sites, with an empty site beside it, has sometimes just swung aside by about 1 Å, with its bonds whole. A small v is a vacancy.", "notes_with_values_in_HSE06_unless_they_name_another_method": ["In this host HSE06 traps a hole with no defect, about 0.29 eV from its band's edge. So a defect binds one only by as much as its level is deeper than that.", "Some of these results are doubtful; see the notes after them."], "band_gap_eV": {"HSE06": 5.24, "DD-r²SCAN": 6.03, "HISS": 5.89, "r²SCAN": 4.23}, "level_above_valence_band_eV": {"HSE06": 1.14, "DD-r²SCAN": 1.56, "HISS": 1.59, "r²SCAN": 0.43}, "distance_between_the_minima_u½Å": {"HSE06": 3.82, "DD-r²SCAN": 3.65, "HISS": 3.68, "r²SCAN": 3.15}, "longest_move_of_an_atom_Å": {"HSE06": 0.27, "DD-r²SCAN": 0.26, "HISS": 0.25, "r²SCAN": 0.28}, "part_of_each_relaxation_energy_from_ions_beyond_the_cell_eV": 0.31, "states": [{"charge": 0, "net_spin_μB": 1, "structure_in_HSE06": "One O lies between the sites, with 1 O at 1.32 Å and 2 La at 2.63 to 2.83 Å. A 4-fold site of O is empty, 1.94 Å from the O. A 7-fold site of La is empty, 1.69 Å from the O. The two empty sites are 2.37 Å apart. Of the host's other atoms, these have drawn together: O–La from 3.68 to 2.75 Å.", "relaxation_is_a_rough_one_from_an_extended_curve_in": "HSE06, DD-r²SCAN and r²SCAN", "relaxation_energy_eV": {"HSE06": 1.32, "DD-r²SCAN": 1.42, "HISS": 1.51, "r²SCAN": 0.86}, "phonon_energy_meV": {"HSE06": 25, "DD-r²SCAN": 27, "HISS": 28, "r²SCAN": 22}, "Huang_Rhys_factor": {"HSE06": 45.0, "DD-r²SCAN": 46.0, "HISS": 48.0, "r²SCAN": 30.0}}, {"charge": -1, "net_spin_μB": 0, "structure_in_HSE06": "One O lies between the sites, with 1 O at 1.46 Å and 2 La at 2.41 to 2.51 Å. A 4-fold site of O is empty, 1.93 Å from the O. A 7-fold site of La is empty, 1.92 Å from the O. The two empty sites are 2.37 Å apart. Of the host's other atoms, these have drawn together: O–La from 3.68 to 2.72 Å.", "relaxation_energy_eV": {"HSE06": 1.55, "DD-r²SCAN": 1.58, "HISS": 1.64, "r²SCAN": 1.25}, "phonon_energy_meV": {"HSE06": 28, "DD-r²SCAN": 30, "HISS": 30, "r²SCAN": 30}, "Huang_Rhys_factor": {"HSE06": 49.0, "DD-r²SCAN": 48.0, "HISS": 50.0, "r²SCAN": 37.0}}], "electron_capture": {"reaction": "v_La(0) + e⁻ → v_La(-1)", "centre": "neutral", "energy_released_eV": {"HSE06": 4.1, "DD-r²SCAN": 4.47, "HISS": 4.3, "r²SCAN": 3.8}, "Marcus's_barrier_eV": {"HSE06": 1.24, "DD-r²SCAN": 1.47, "HISS": 1.17, "r²SCAN": 1.79}, "emitted_light_eV": {"HSE06": 2.55, "DD-r²SCAN": 2.89, "HISS": 2.66, "r²SCAN": 2.55}, "its_width_at_0_K_eV": {"HSE06": 0.54, "DD-r²SCAN": 0.55, "HISS": 0.56, "r²SCAN": 0.52}, "absorbed_light_that_frees_the_carrier_eV": {"HISS": 5.81}, "direct_multiphonon_cross_section_at_300_K_cm²": {"HSE06": "under 1e-24", "DD-r²SCAN": "under 1e-24", "HISS": "under 1e-24", "r²SCAN": "under 1e-24"}, "in_HSE06": {"coupling_eV_per_u½Å": 0.0094, "coupling_taken_at": "v_La(0)", "Sommerfeld_factor_at_300_K": 1.0}}, "hole_capture": {"reaction": "v_La(-1) + h⁺ → v_La(0)", "centre": "attractive", "energy_released_eV": {"HSE06": 1.14, "DD-r²SCAN": 1.56, "HISS": 1.59, "r²SCAN": 0.43}, "barrier_rests_on_an_extended_curve_in": "HSE06, DD-r²SCAN, HISS and r²SCAN", "barrier_on_the_curves_eV": {"HSE06": 0.01, "DD-r²SCAN": 0.0, "HISS": 0.0, "r²SCAN": 0.06}, "Marcus's_barrier_eV": {"HSE06": 0.02, "DD-r²SCAN": 0.0, "HISS": 0.0, "r²SCAN": 0.09}, "emitted_light_eV": {"HISS": 0.08}, "absorbed_light_that_frees_the_carrier_eV": {"HSE06": 2.69, "DD-r²SCAN": 3.14, "HISS": 3.24, "r²SCAN": 1.68}, "no_cross_section": "No usable electron–phonon coupling was obtained."}, "agreement_between_methods": {"the_level_lies": {"in the gap's lower half": "HSE06, DD-r²SCAN, HISS and r²SCAN"}, "the_lower_barrier_on_the_curves_is": {"the hole's": "HSE06, DD-r²SCAN, HISS and r²SCAN"}, "the_electron's_capture_is": {"inverted": "HSE06, DD-r²SCAN, HISS and r²SCAN"}, "the_hole's_capture_is": {"not inverted": "HSE06 and r²SCAN", "inverted": "DD-r²SCAN and HISS"}, "range_of_λ_among_the_hybrids_as_percent_of_its_mean": 9}, "atoms_in_HSE06": {"orbital_that_takes_the_carrier": "By Löwdin's projections at x = 0.5 and one k-point, which can make like atoms differ, it has 49% on O1 (mostly p) and 32% on O2 (mostly p), and 2% on the half of the atoms that is furthest from the defect.", "bonds_and_near_distances_that_change_most_Å_from_0_to_-1": ["O1–La4 2.831 → 2.513", "O1–O4 3.057 → 3.341", "O2–La5 2.813 → 2.560", "O2–O3 5.201 → 5.450", "O2–O10 5.285 → 5.526", "La2–O1 2.633 → 2.412", "O7–La7 3.134 → 2.929", "La6–O7 2.867 → 2.675", "O2–O1 1.318 → 1.459"], "columns": "atom | place at x = 0, in Å from the defect's middle | move to x = 1, in Å | moments at x = 0 and 1, in μB | Bader charges likewise", "nearest_atoms": ["O1 | 0.65 -0.05 0.65 | 0.02 -0.23 0.13 | 0.54 0.00 | -0.33 -0.71", "O2 | 1.69 0.03 1.46 | 0.15 -0.08 0.15 | 0.37 0.00 | -0.54 -0.83", "O3 | -2.41 2.37 -0.73 | -0.01 0.02 -0.01 | 0.00 0.00 | -1.37 -1.37", "La1 | -2.41 -2.29 0.12 | 0.00 0.01 0.01 | 0.00 0.00 | 2.12 2.12", "La2 | 1.75 -2.37 0.05 | 0.01 0.04 0.04 | 0.00 0.00 | 2.11 2.11", "O4 | 1.81 2.39 -0.77 | -0.01 0.05 -0.01 | 0.01 0.00 | -1.36 -1.36", "O5 | -2.09 -2.11 -2.26 | 0.00 0.01 0.00 | 0.00 0.00 | -1.42 -1.42", "O6 | 1.48 -2.15 -2.31 | 0.00 0.00 0.01 | 0.00 0.00 | -1.42 -1.42", "La3 | -0.34 -1.13 -3.43 | 0.02 0.00 0.02 | 0.00 0.00 | 2.12 2.12", "La4 | -0.50 -1.10 3.02 | 0.12 0.04 -0.09 | 0.01 0.00 | 2.15 2.16", "O8 | -2.52 -0.28 1.62 | -0.06 0.04 -0.05 | 0.01 0.00 | -1.44 -1.44", "O9 | -0.27 3.81 1.66 | -0.03 0.01 -0.03 | 0.00 0.00 | -1.45 -1.45", "O10 | -0.32 1.17 -3.29 | 0.00 0.01 -0.03 | 0.00 0.00 | -1.41 -1.41", "La6 | -0.32 -5.64 -0.02 | -0.02 0.04 0.01 | 0.00 0.00 | 2.14 2.13", "La7 | -2.37 -4.58 3.11 | 0.05 0.03 -0.02 | 0.00 0.00 | 2.12 2.12"]}, "curves_in_HSE06": {"columns": "x | Q in u½Å | the cell's energy in eV above its own minimum, of v_La(0) | of v_La(-1). Brackets mark a point that the curve leaves out, as one charge's electrons are changing their state there or before it, and a dash one that wasn't obtained.", "points": ["-1.53 | -5.84 | 2.590 | 6.904", "-1.12 | -4.27 | 1.396 | 5.048", "-0.73 | -2.80 | 0.601 | 3.499", "-0.36 | -1.37 | 0.144 | 2.227", "0.00 | 0.00 | 0.000 | 1.245", "0.25 | 0.96 | 0.069 | 0.716", "0.50 | 1.91 | 0.269 | 0.326", "0.75 | 2.87 | 0.580 | 0.084", "1.00 | 3.82 | (0.923) | 0.000", "1.33 | 5.07 | (1.148) | 0.151", "1.64 | 6.29 | – | 0.614", "1.96 | 7.49 | – | 1.415", "2.28 | 8.72 | – | 2.612"]}, "host_crystal": {"primitive_cell_Å": ["3.9352 0.0000 0.0000", "-1.9676 3.4080 0.0000", "0.0000 0.0000 6.1270"], "supercell_matrix": [[2, 4, 0], [2, -2, 0], [-1, -2, -2]], "nearest_image_Å": 13.6, "means_over_directions_in_r²SCAN": {"optical_permittivity": 4.45, "static_permittivity": 26.2, "mean_longitudinal_optical_phonon_meV": 64}, "masses_of_one_band_and_valley_in_HSE06": {"electron": {"density_of_states": 1.0, "harmonic_mean": 1.0}, "hole": {"density_of_states": 2.3, "harmonic_mean": 1.9}}}, "notes_on_the_results": {"notes_with_values_in_HSE06_unless_they_name_another_method": ["The search for starts, in HSE06 or r²SCAN, met a state a little under its own lowest v_La(0), at this charge or another, in which the host had rearranged further or another defect had formed. That state wasn't taken as a start.", "This v_La(-1) lies 0.08 eV above the lowest that was found at that charge, and so is metastable. The level between the two charges' lowest states is at 1.06 eV from the valence band's edge."]}, "run_times": ["HSE06 relaxation and search for lower electronic states in our DFT code, 4 runs (119 atoms): 20 to 45 s each on one H200.", "HSE06 in our DFT code: both charges' relaxations, the points of both curves, and the searches for lower electronic states (119 atoms): 209 s on one H200.", "HSE06 relaxation of the perfect supercell, and band edges in the primitive cell, in our DFT code (120 atoms): 19 s on one H200.", "HSE06 electron–phonon couplings with the band edges in our DFT code (119 atoms): 160 s on one H200.", "DD-r²SCAN in our DFT code: both charges' relaxations, the points of both curves, and the searches for lower electronic states (119 atoms): 290 s on one H200.", "DD-r²SCAN relaxation of the perfect supercell, and band edges in the primitive cell, in our DFT code (120 atoms): 19 s on one H200.", "HISS in our DFT code: both charges' relaxations, the points of both curves, and the searches for lower electronic states (119 atoms): 217 s on one H200.", "HISS relaxation of the perfect supercell, and band edges in the primitive cell, in our DFT code (120 atoms): 31 s on one H200.", "r²SCAN in our DFT code: both charges' relaxations, the points of both curves, and the searches for lower electronic states (119 atoms): 583 s on 32 vCPUs (AMD EPYC).", "r²SCAN relaxation of the perfect supercell, and band edges in the primitive cell, in our DFT code (120 atoms): 18 s on 32 vCPUs (AMD EPYC)."]}